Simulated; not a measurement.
{"formula": "NiC4O4·4H2O", "space_group": "C2/c", "property": "relaxed structure and formation energy", "method": {"name": "r²SCAN+U+rVV10 (U = 2.4 eV on Ni)", "program": "dft", "known_error": "On molecular and organic crystals with hydrogen in our tests, none with a Hubbard U, it put 14 formation energies 0.1 eV per atom below their measured enthalpies, and made volumes 5% too small, on average. Its competing phases and elements may have used one too. Put on one zero, their energies agreed within 0.13 meV per atom in nine of ten, but about one magnetic run in fifty ended in another state."}, "notes": ["The hull is built from a list of measured and predicted phases of these elements, in the same method. Most of those were relaxed by a learned potential and then loosely by DFT, which in a few left the potential's cell as it was.", "The energies of the metals with a U, and of O₂, F₂ and Cl₂, each have a shift that is fitted to measured formation enthalpies.", "The formation energy leaves out zero-point energy, which matters with so much hydrogen.", "A label such as H1 counts that element's sites, in the structure's order.", "The formation energy is relative to Ni's fitted energy, H₂ molecules, graphite and O₂'s fitted energy.", "Our list of phases has no other structure of this formula, so none was compared.", "In our tests on oxides of divalent Mn or Ni, the gap in r²SCAN with a U was mostly too narrow, by up to 1.8 eV.", "r²SCAN+U+rVV10 can choose the wrong magnetic order, or give one to a crystal that really has none."], "caution": "Some of these results are doubtful; see the notes after them.", "values": {"formation_energy_eV_per_atom": -0.93, "energy_above_hull_meV_per_atom": 147, "band_gap_eV": 2.76, "gap_is_direct": true, "least_direct_gap_eV": 2.76, "density_g_per_cm3": 2.15, "volume_Å3_per_atom": 8.92, "magnetic_order": "antiferromagnetic", "kind_of_order_is_decided_in_this_method": false, "net_moment_μB_per_formula_unit": 0.0, "dimensions_of_bonding": 1, "is_polar": false, "nearest_neighbours_Å": {"H–O": 0.97, "C–O": 1.25, "Ni–O": 2.03}, "neighbours": {"Ni": "6 O (4 at 2.03 and 2 at 2.08 Å) [NiO₆ octahedron, angles 85 to 95°]", "H1 and H4": "1 O at 0.98 Å, facing 1 O at 1.77 to 1.79 Å (O–H···O 167 to 177°)", "H2": "1 O at 0.97 Å, facing 1 O at 2.10 Å (O–H···O 145°)", "H3": "1 O at 0.99 Å, facing 1 O at 1.70 Å (O–H···O 166°)", "C1 and C2": "1 O at 1.25 Å and 2 C at 1.46 to 1.47 Å", "O1": "1 C at 1.25 Å and 1 Ni at 2.03 Å (C–O–Ni 133°)", "O2 and O3": "2 H at 0.97 to 0.99 Å (104 to 108° apart) and 1 Ni at 2.03 to 2.08 Å", "O4": "1 C at 1.25 Å"}, "lowest_mixture_of_other_formulas": [{"formula": "H2O", "space_group": "R-3", "share_of_atoms": 0.571, "formation_energy_eV_per_atom": -1.085, "structure_is_from": "the Materials Project"}, {"formula": "NiCO3", "space_group": "R-3c", "share_of_atoms": 0.238, "formation_energy_eV_per_atom": -1.495, "structure_is_from": "the Materials Project"}, {"formula": "C", "share_of_atoms": 0.119}, {"formula": "CO2", "space_group": "Pa-3", "share_of_atoms": 0.071, "formation_energy_eV_per_atom": -1.419, "structure_is_from": "the Materials Project"}], "energy_above_that_mixture_meV_per_atom": 147}, "measured": ["Measured at 298 K: a = 8.931 Å, b = 13.246 Å, c = 6.689 Å and β = 99.43° (Lee et al., Acta Crystallographica B, 1996; COD 2101641). The relaxed volume is 4.0% smaller. In the measured cell, the relaxed fractional coordinates put every atom but H within 0.09 Å of its measured place, and every H within 0.22 Å. A measured place of H is often rough, above all where it was found with X-rays, which hardly see H and put it too near the atom that it is bonded to.", "Measured: volume 9.29 Å³/atom (298 K, diffraction)."], "structure": {"cell": {"a": 8.693, "b": 13.301, "c": 6.556, "beta": 98.76}, "sites": [["Ni", "4c", 0.25, 0.25, 0], ["H", "8f", 0.0992, 0.2491, 0.616], ["H", "8f", 0.138, 0.1273, 0.2426], ["H", "8f", 0.1477, 0.0664, 0.0445], ["H", "8f", 0.2054, 0.1525, 0.6265], ["C", "8f", 0.0259, 0.4242, 0.9954], ["C", "8f", 0.1169, 0.4824, 0.5043], ["O", "8f", 0.0513, 0.3318, 0.9892], ["O", "8f", 0.1182, 0.133, 0.0932], ["O", "8f", 0.1888, 0.2156, 0.6962], ["O", "8f", 0.2572, 0.4598, 0.508]], "relaxed_in": "r²SCAN+U+rVV10 (U = 2.4 eV on Ni)", "before_relaxation": {"source": "a measured one from the Crystallography Open Database", "space_group": "C2/c", "cell": {"a": 8.931, "b": 13.246, "c": 6.689, "beta": 99.43}, "sites": [["Ni", "4c", 0.25, 0.25, 0], ["H", "8f", 0.088, 0.237, 0.63], ["H", "8f", 0.144, 0.128, 0.24], ["H", "8f", 0.157, 0.068, 0.054], ["H", "8f", 0.215, 0.153, 0.642], ["C", "8f", 0.0269, 0.4246, 0.9962], ["C", "8f", 0.1124, 0.4815, 0.5034], ["O", "8f", 0.0548, 0.3317, 0.9902], ["O", "8f", 0.1252, 0.1322, 0.095], ["O", "8f", 0.1825, 0.2128, 0.7034], ["O", "8f", 0.2489, 0.4573, 0.5065]]}}, "notes_on_the_results": {"notes": ["DFT reaches this structure both by itself and after a learned potential has taken the relaxation's first steps. No distortion of lower symmetry was looked for, except any that an order of spins or orbitals brings, so the crystal may be unstable against one.", "The lowest orders that were compared lie within 1 meV per magnetic atom of each other, so in this method the crystal would order only below about 10 K, if at all, unless other pairs of spins couple more strongly.", "The strongest bonds, judged by their lengths, form chains, and the shortest contact between those is H–O at 1.77 Å. Between atoms other than H it is O–O at 2.73 Å.", "The relaxed crystal is itself among the listed phases, and the Materials Project or the COD lists a sample in its space group.", "The magnetic order is undecided, since the lowest states are too close to rank with confidence.", "Occupations of the d shells' natural orbitals, out of 1 for each spin, with U = 2.4 eV on Ni: Ni, majority 1.00 × 5 and minority 1.00 × 2, 0.99, 0.13, 0.12.", "The band gap is direct, at the zone-boundary point k = (0, 1, 0). Here k is in the reciprocal axes of the conventional cell."]}, "run_times": {"relaxation_and_ground_state": ["The learned potential PET-OMat, first guess at the structure, which DFT may not use (42 atoms): 13 s on 4 vCPUs (Intel Xeon).", "r²SCAN+U+rVV10 single point, 13 runs: from 7 s (42 atoms, 24 k-points, light settings) to 27 s (84 atoms, 24 k-points, spin-polarised, light settings) on 16 vCPUs (AMD EPYC), summing to 2.7 min.", "r²SCAN+U+rVV10 relaxation, 4 runs (42 atoms, spin-polarised): from 22 s (24 k-points, 8 steps) to 36 s (24 k-points, 12 steps) on 16 vCPUs (AMD EPYC), summing to 2.0 min.", "r²SCAN+U+rVV10 single point with band energies, 2 runs (42 atoms, 120 k-points, spin-polarised): 48 s (bands at 27 k-points) and 61 s (bands at 112 k-points) on 16 vCPUs (AMD EPYC).", "Together these used 1.8 vCPU-hours."]}}